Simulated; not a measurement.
{"formula": "NiPd5Cu4", "space_group": "P4/mmm", "property": "orbital make-up of the electronic states", "method": {"name": "r²SCAN, with Löwdin's projections of the states", "program": "our DFT code", "known_error": "In our tests on 61 crystals, our DFT code and VASP agreed within 0.05 eV on a centre and 1 point on a share nine times in ten, but another choice of orbitals often changes a share by 10 to 60% of itself, and typically moves a centre by 0.1 eV, or by 0.3 for an early metal's d and 0.7 for a metal's p."}, "notes": ["Our DFT code projects the states on free atoms' orbitals, made orthogonal by Löwdin's method, and our own script averages over energy, so counts and shares are approximate.", "A shell's centre is the mean energy of the middle 80% of its filled states, over all its element's atoms, and its marks are the means around their 10% and 90% points. Its count includes its share of the bonds, so a formally empty shell has one too.", "Energies are from the Fermi level, and states are counted down to −12 eV. A shell may have gaps between its marks, so its centre is a mean and needn't be a level. Weight in a distant band can pull a mark far out, and the centre too.", "Densities of states are of both spins, and are converged to about 5%, except beside narrow peaks and in dips. Those at the Fermi level are averaged over about 0.1 eV, so beside a steep edge they take in its tail.", "The rest of the states lies in shells that aren't named, such as most elements' outer s, or in no orbital, as between the atoms. Most metals' empty p shells aren't projected on, so their neighbours' counts and shares take in part of that weight.", "The remaining notes are on the crystal's structure and ground state.", "r²SCAN can give a metal moments that are too large, or that the real one lacks, and can choose the wrong order."], "caution": "The crystal's structure or ground state is in some doubt; see the notes after the results.", "values": {"filled_shells": {"Ni 3d": {"electrons_per_atom": 8.7, "centre_eV": -2.06, "lower_mark_eV": -4.2, "upper_mark_eV": -0.6}, "Pd 4d": {"electrons_per_atom": 9.5, "centre_eV": -2.64, "lower_mark_eV": -4.6, "upper_mark_eV": -0.6}, "Cu 3d": {"electrons_per_atom": 9.8, "centre_eV": -2.03, "lower_mark_eV": -3.8, "upper_mark_eV": -0.8}}, "states_at_the_fermi_level_per_eV_per_atom": 0.46, "mean_states_per_eV_per_atom_in_ranges_from_the_fermi_level": {"−1.5 to 0 eV": 2.32, "−0.3 to 0 eV": 0.82, "0 to 0.3 eV": 0.46, "0 to 1.5 eV": 0.31}, "shares_at_the_fermi_level_percent": {"Pd 4d": 34, "Ni 3d": 27, "Cu 3d": 19, "the rest": 20}, "states_at_the_fermi_level_per_eV_per_atom_of_its_element": {"Ni 3d": 1.26, "Pd 4d": 0.31, "Cu 3d": 0.22}}, "structure": {"cell": {"a": 2.961, "c": 15.032}, "sites": [["Ni", "1a", 0, 0, 0], ["Pd", "1d", 0.5, 0.5, 0.5], ["Pd", "2h", 0.5, 0.5, 0.0981], ["Pd", "2h", 0.5, 0.5, 0.2993], ["Cu", "2g", 0, 0, 0.1997], ["Cu", "2g", 0, 0, 0.3999]], "relaxed_in": "r²SCAN", "starting_structure": "a calculated one from the Alexandria database"}, "ground_state": {"method": "r²SCAN", "program": "our DFT code", "energy_above_hull_meV_per_atom": 10, "magnetic_order": "antiferromagnetic", "kind_of_order_is_decided_in_this_method": false}, "notes_on_the_results": {"notes": ["Within 1.5 eV of the Fermi level the density of states, per eV and atom and averaged over about 0.1 eV, is highest (4.04) at −1.35 eV. It stays above half of that from −1.78 to −0.83 eV, which reaches beyond those 1.5 eV. Within 1.5 eV of the Fermi level it is lowest (0.19) at +0.85 eV.", "The remaining notes are on the crystal's structure and ground state.", "The magnetic order is undecided, since the lowest states are too close to rank with confidence."]}, "run_times": {"this_property": ["Our DFT code, r²SCAN single point with density of states (20 atoms, 432 k-points, 1,452-point k-mesh for the density of states, spin-polarised): 2.7 min on 16 vCPUs (AMD EPYC)."]}}